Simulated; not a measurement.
{"formula": "MgIn2(BO3)2", "space_group": "P-1", "property": "effective masses", "method": {"name": "r²SCAN without spin–orbit coupling or phonons, as the bare bands' conductivity masses, averaged over each edge's carriers at 300 K", "program": "The DFT code and BoltzTraP2 26.3.1", "known_error": "In our tests against HSE06 with spin–orbit coupling, r²SCAN's mean masses were 8% off for the electrons of 12 semiconductors and 13% off for the holes of nine, which were mostly too light."}, "notes": ["A carrier's mass is the harmonic mean over directions.", "The distance to the next band is the least at one k-point, among the states within 0.1 eV of the edge.", "Coordinates of k are in the reciprocal axes of the conventional cell.", "The remaining notes are on the crystal's structure and ground state.", "The gap in r²SCAN is typically 20 to 30% too narrow, by our tests."], "values": {"electron_mass_mₑ": 0.85, "electron_masses_by_direction_mₑ": {"at 8° from [1−1−1]": 0.61, "at 5° from a": 0.72, "at 12° from [01−1]": 2.0}, "electron_density_of_states_mass_mₑ": 0.94, "effective_density_of_conduction_states_at_300_K_per_cm3": 2.3e+19, "conduction_bottom_at": "zone-boundary point k = (0, 0, 0.5)", "distance_to_the_next_conduction_band_eV": 2.24, "hole_mass_mₑ": 2.3, "hole_masses_by_direction_mₑ": {"at 3° from b": 1.2, "at 21° from the normal to the bc plane": 2.6, "at 16° from the normal to the ab plane": 11}, "hole_density_of_states_mass_mₑ": 3.9, "effective_density_of_valence_states_at_300_K_per_cm3": 1.9e+20, "valence_top_at": "zone-boundary point k = (0.5, 0.5, 0.5)", "distance_to_the_next_valence_band_eV": 1.51}, "structure": {"cell": {"a": 5.047, "b": 5.239, "c": 6.018, "alpha": 65.94, "beta": 75.77, "gamma": 65.25}, "sites": [["Mg", "1a", 0, 0, 0], ["In", "2i", 0.2614, 0.6489, 0.6077], ["B", "2i", 0.2914, 0.2612, 0.216], ["O", "2i", 0.0895, 0.5386, 0.2183], ["O", "2i", 0.1544, 0.0554, 0.2628], ["O", "2i", 0.4127, 0.8261, 0.807]], "relaxed_in": "r²SCAN", "starting_structure": "a calculated one from the Alexandria database"}, "ground_state": {"method": "r²SCAN", "program": "dft", "energy_above_hull_meV_per_atom": 104, "magnetic_order": "none"}, "run_times": {"this_property": ["r²SCAN single point with band energies, 5 runs (11 atoms, 80 k-points): from 7 s (bands at 212 k-points) to 8 s (bands at 320 k-points) on 16 vCPUs (AMD EPYC), summing to 38 s.", "r²SCAN single point with band energies (11 atoms, 80 k-points, bands at 1 k-point): 8 s on 4 vCPUs (AMD EPYC).", "BoltzTraP2, band interpolation and Boltzmann transport (11 atoms, 2 bands, 730 irreducible k-points): 12 s on 4 vCPUs (AMD EPYC).", "Together these used 11 vCPU-minutes."]}}